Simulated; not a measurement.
{"material": "In₀.₁₈₇₅Al₀.₆₂₅Ga₀.₁₈₇₅N/GaN on GaN(0001)", "family": "junctions of wurtzite nitrides and oxides", "design": {"substrate": "GaN", "face": "0001", "first": "In0.1875Al0.625Ga0.1875N", "second": "GaN"}, "junction": "In₀.₁₈₇₅Al₀.₆₂₅Ga₀.₁₈₇₅N/GaN on GaN(0001)", "substrate": "GaN", "face": "0001", "method": "VASP 6.6.1, with our DFT code for larger cells. Each layer is strained to the substrate's lattice and relaxed in r²SCAN+rVV10. Its band edges are HSE06's, plus the shift that spin–orbit coupling gives the valence edge in r²SCAN. A superlattice of the two, relaxed in r²SCAN, lines them up. An alloy's conduction edge is the centre of its lowest unfolded valley. For the first layer, our DFT code then relaxed the small cell and several random ones of 256 atoms in r²SCAN+rVV10, under the same strain, and calculated their levels in HSE06. The random cells' mean edges take the place of the small cell's. They are lined up with that cell by the mean potential at their atoms. The two programs' energies are matched at the small cell's highest filled and lowest empty levels, and our DFT code's unfolded weights are scaled to match VASP's in the small cell. The superlattice, the spin–orbit shift and the structures that are shown are the small cell's.", "check_against_measurements": {"summary": "Against ten measured wurtzite junctions, all with GaN or ZnO as one side, changes in the barrier for holes were worse than predicting none. That comes from ScAlN on GaN, which missed a second-hand value (Jin et al., 2020, as quoted by Lonergan et al., 2026) by 0.79 eV. Our DFT code gives the same barrier within 0.01, and the cause is unchecked. Scandium was left out of these rules after that was seen. The other nine missed by 0.07 on average, where their measured barriers average only 0.11 and none is over 0.25, so they miss the bar too. Of four barriers for electrons, two came out at about half the measured value, and one at over twice it. Larger barriers are unchecked, and the gaps weren't scored.", "properties": {"barrier for electrons": {"bar": "missed, with only four measured junctions against the six needed, which were 0.18 eV off on barriers that average 0.33", "least_change_taken_as_resolved": "0.35 eV"}, "barrier for holes": {"bar": "missed, with an error in a change of 0.25 eV, or 0.09 without one junction with scandium, where predicting no change has 0.17 and the bar is half of that", "least_change_taken_as_resolved": "0.35 eV"}}, "failed": {"barrier for holes, counting one junction with scandium, which was then left out of the family": "an error in a change of 0.25 eV, against a bar of 0.09 and 0.17 for predicting no change"}}, "limits": "The atoms are at rest and the interfaces abrupt. Each layer is taken as coherent and uniform, whether or not it could be grown so. This method's gaps are mostly too small, by up to about 0.3 eV in cubic III–V compounds, 0.5 in cubic II–VI ones and 0.9 in ZnO, so it can close a narrow gap that is really open. On this polar face the layers' polarisation gives them fields. The barriers are the steps at the interfaces, without those. The random cells' standard errors are only from the scatter between them, and their edges aren't known to have converged with their size. In the first layer, the highest level of some random cells is a tail state with little of Γ's weight, and their band itself lies lower. The line-up is the mean over two cuts of the alloy's cell, of which the first is shown. The check against measurements was made without the larger cells, so it doesn't test that step.", "definition": "A barrier is the step in energy that a carrier meets in passing from the first layer into the second, as the mean of the superlattice's two interfaces. For electrons it is the second layer's conduction edge less the first's, and for holes the first layer's valence edge less the second's.", "barriers_eV": {"HSE06": {"electrons": -0.095, "holes": -0.263}, "HSE06 with spin–orbit coupling": {"electrons": -0.095, "holes": -0.264}}, "alignment_as_calculated": "of type I, with both carriers in the second layer, though its smaller barrier is near enough to zero for the method's error to change the type", "fields_along_0001_in_the_superlattices_layers_MV_per_cm": [1.0, -1.0], "first_layer": {"material": "In0.1875Al0.625Ga0.1875N", "cell": "one special quasirandom structure of 32 atoms, and 12 random cells of 256 for its edges", "unstrained_a_by_Vegards_law_A": 3.199, "mean_strain_in_plane_percent": -0.53, "strain_along_growth_axis_percent": 0.56, "mean_tensile_stress_in_plane_GPa": -2.1, "mean_bond_lengths_A": {"Al–N": 1.906, "Ga–N": 1.951, "In–N": 2.095}, "band_gap_eV": {"HSE06": 3.583, "HSE06 with spin–orbit coupling": 3.581}, "standard_errors_of_the_random_cells_mean_eV": {"valence_edge": 0.015, "conduction_edge": 0.005, "gap": 0.019}, "small_cells_HSE06_valleys_above_its_own_conduction_edge_eV": {"Γ": [0.0], "U": [1.85, 1.79, 1.8], "K": [2.31], "M": [2.69, 2.71, 2.66]}, "small_cells_r2SCAN_splitting_of_top_two_valence_bands_by_strain_and_its_low_symmetry_eV": 0.044, "small_cells_own_highest_level_above_the_valence_edge_eV": -0.003, "structure_before_relaxing": {"cell_A": [[6.364, 0.0, 0.0], [-3.182, 5.511, 0.0], [0.0, 0.0, 10.331]], "symbols": ["In", "N", "Ga", "N", "Al", "N", "Al", "N", "Ga", "N", "In", "N", "Al", "N", "Al", "N", "Al", "N", "Al", "N", "Al", "N", "In", "N", "Al", "N", "Al", "N", "Al", "N", "Ga", "N"], "positions_A": [[0.0, 1.837, 1.291], [0.0, 1.837, 3.228], [1.591, 0.919, 3.874], [1.591, 0.919, 0.646], [0.0, 1.837, 6.457], [0.0, 1.837, 8.394], [1.591, 0.919, 9.04], [1.591, 0.919, 5.811], [-1.591, 4.593, 1.291], [-1.591, 4.593, 3.228], [0.0, 3.674, 3.874], [0.0, 3.674, 0.646], [-1.591, 4.593, 6.457], [-1.591, 4.593, 8.394], [0.0, 3.674, 9.04], [0.0, 3.674, 5.811], [3.182, 1.837, 1.291], [3.182, 1.837, 3.228], [4.773, 0.919, 3.874], [4.773, 0.919, 0.646], [3.182, 1.837, 6.457], [3.182, 1.837, 8.394], [4.773, 0.919, 9.04], [4.773, 0.919, 5.811], [1.591, 4.593, 1.291], [1.591, 4.593, 3.228], [3.182, 3.674, 3.874], [3.182, 3.674, 0.646], [1.591, 4.593, 6.457], [1.591, 4.593, 8.394], [3.182, 3.674, 9.04], [3.182, 3.674, 5.811]]}, "structure_after_relaxing": {"cell_A": [[6.364, 0.0, 0.0], [-3.182, 5.511, 0.0], [0.0, 0.0, 10.356]], "symbols": ["In", "N", "Ga", "N", "Al", "N", "Al", "N", "Ga", "N", "In", "N", "Al", "N", "Al", "N", "Al", "N", "Al", "N", "Al", "N", "In", "N", "Al", "N", "Al", "N", "Al", "N", "Ga", "N"], "positions_A": [[0.042, 1.847, 1.301], [-0.034, 1.714, 3.404], [1.595, 0.897, 3.937], [1.748, 0.907, 0.526], [0.007, 1.821, 6.484], [0.117, 1.892, 8.384], [1.614, 0.928, 8.987], [1.592, 0.892, 5.898], [-1.584, 4.615, 1.213], [-1.727, 4.636, 3.168], [-0.018, 3.715, 3.945], [0.056, 3.811, 0.542], [-1.615, 4.586, 6.515], [-1.576, 4.608, 8.42], [0.018, 3.683, 8.979], [-0.016, 3.675, 6.053], [3.175, 1.836, 1.329], [3.202, 1.856, 3.268], [4.759, 0.895, 3.916], [4.649, 0.858, 0.792], [3.168, 1.848, 6.414], [3.058, 1.886, 8.284], [4.743, 0.915, 9.043], [4.762, 0.901, 5.858], [1.6, 4.597, 1.298], [1.705, 4.654, 3.2], [3.175, 3.687, 3.865], [3.146, 3.643, 0.673], [1.608, 4.572, 6.466], [1.585, 4.468, 8.328], [3.17, 3.657, 9.046], [3.188, 3.68, 5.795]]}}, "second_layer": {"material": "GaN", "cell": "four atoms", "unstrained_a_by_Vegards_law_A": 3.182, "mean_strain_in_plane_percent": 0.0, "strain_along_growth_axis_percent": -0.0, "mean_tensile_stress_in_plane_GPa": 0.0, "mean_bond_lengths_A": {"Ga–N": 1.947}, "band_gap_eV": {"HSE06": 3.224, "HSE06 with spin–orbit coupling": 3.223}, "HSE06_valleys_above_conduction_edge_eV": {"Γ": [-0.0], "U": [2.18, 2.18, 2.18], "K": [3.11], "M": [3.15, 3.15, 3.15]}, "r2SCAN_splitting_of_top_two_valence_bands_eV": 0.004, "structure_before_relaxing": {"cell_A": [[3.182, 0.0, 0.0], [-1.591, 2.756, 0.0], [0.0, 0.0, 5.181]], "symbols": ["Ga", "N", "Ga", "N"], "positions_A": [[0.0, 1.837, 1.295], [0.0, 1.837, 3.238], [1.591, 0.919, 3.886], [1.591, 0.919, 0.648]]}, "structure_after_relaxing": {"cell_A": [[3.182, 0.0, 0.0], [-1.591, 2.756, 0.0], [0.0, 0.0, 5.181]], "symbols": ["Ga", "N", "Ga", "N"], "positions_A": [[0.0, 1.837, 1.291], [0.0, 1.837, 3.243], [1.591, 0.919, 3.881], [1.591, 0.919, 0.652]]}}, "superlattice_before_relaxing": {"cell_A": [[6.364, 0.0, 0.0], [-3.182, 5.511, 0.0], [0.0, 0.0, 31.076]], "symbols": ["In", "N", "Ga", "N", "Al", "N", "Al", "N", "Ga", "N", "In", "N", "Al", "N", "Al", "N", "Al", "N", "Al", "N", "Al", "N", "In", "N", "Al", "N", "Al", "N", "Al", "N", "Ga", "N", "In", "N", "Ga", "N", "Ga", "N", "In", "N", "Al", "N", "Al", "N", "Al", "N", "Al", "N", "Ga", "N", "Ga", "N", "Ga", "N", "Ga", "N", "Ga", "N", "Ga", "N", "Ga", "N", "Ga", "N", "Ga", "N", "Ga", "N", "Ga", "N", "Ga", "N", "Ga", "N", "Ga", "N", "Ga", "N", "Ga", "N", "Ga", "N", "Ga", "N", "Ga", "N", "Ga", "N", "Ga", "N", "Ga", "N", "Ga", "N", "Ga", "N"], "positions_A": [[0.042, 1.847, 1.301], [-0.034, 1.714, 3.404], [1.595, 0.897, 3.937], [1.748, 0.907, 0.526], [0.007, 1.821, 6.484], [0.117, 1.892, 8.384], [1.614, 0.928, 8.987], [1.592, 0.892, 5.898], [-1.584, 4.615, 1.213], [-1.727, 4.636, 3.168], [-0.018, 3.715, 3.945], [0.056, 3.811, 0.542], [-1.615, 4.586, 6.515], [-1.576, 4.608, 8.42], [0.018, 3.683, 8.979], [-0.016, 3.675, 6.053], [3.175, 1.836, 1.329], [3.202, 1.856, 3.268], [4.759, 0.895, 3.916], [4.649, 0.858, 0.792], [3.168, 1.848, 6.414], [3.058, 1.886, 8.284], [4.743, 0.915, 9.043], [4.762, 0.901, 5.858], [1.6, 4.597, 1.298], [1.705, 4.654, 3.2], [3.175, 3.687, 3.865], [3.146, 3.643, 0.673], [1.608, 4.572, 6.466], [1.585, 4.468, 8.328], [3.17, 3.657, 9.046], [3.188, 3.68, 5.795], [0.042, 1.847, 11.656], [-0.034, 1.714, 13.759], [1.595, 0.897, 14.293], [1.748, 0.907, 10.882], [-1.584, 4.615, 11.568], [-1.727, 4.636, 13.524], [-0.018, 3.715, 14.301], [0.056, 3.811, 10.898], [3.175, 1.836, 11.684], [3.202, 1.856, 13.624], [4.759, 0.895, 14.272], [4.649, 0.858, 11.148], [1.6, 4.597, 11.653], [1.705, 4.654, 13.556], [3.175, 3.687, 14.22], [3.146, 3.643, 11.029], [0.0, 1.837, 16.824], [-0.0, 1.837, 18.776], [1.591, 0.919, 19.414], [1.591, 0.919, 16.185], [0.0, 1.837, 22.005], [-0.0, 1.837, 23.957], [1.591, 0.919, 24.595], [1.591, 0.919, 21.366], [0.0, 1.837, 27.186], [-0.0, 1.837, 29.138], [1.591, 0.919, 29.776], [1.591, 0.919, 26.547], [-1.591, 4.593, 16.824], [-1.591, 4.593, 18.776], [-0.0, 3.674, 19.414], [0.0, 3.674, 16.185], [-1.591, 4.593, 22.005], [-1.591, 4.593, 23.957], [-0.0, 3.674, 24.595], [0.0, 3.674, 21.366], [-1.591, 4.593, 27.186], [-1.591, 4.593, 29.138], [-0.0, 3.674, 29.776], [0.0, 3.674, 26.547], [3.182, 1.837, 16.824], [3.182, 1.837, 18.776], [4.773, 0.919, 19.414], [4.773, 0.919, 16.185], [3.182, 1.837, 22.005], [3.182, 1.837, 23.957], [4.773, 0.919, 24.595], [4.773, 0.919, 21.366], [3.182, 1.837, 27.186], [3.182, 1.837, 29.138], [4.773, 0.919, 29.776], [4.773, 0.919, 26.547], [1.591, 4.593, 16.824], [1.591, 4.593, 18.776], [3.182, 3.674, 19.414], [3.182, 3.674, 16.185], [1.591, 4.593, 22.005], [1.591, 4.593, 23.957], [3.182, 3.674, 24.595], [3.182, 3.674, 21.366], [1.591, 4.593, 27.186], [1.591, 4.593, 29.138], [3.182, 3.674, 29.776], [3.182, 3.674, 26.547]]}, "superlattice_after_relaxing": {"cell_A": [[6.364, 0.0, 0.0], [-3.182, 5.511, 0.0], [0.0, 0.0, 31.076]], "symbols": ["In", "N", "Ga", "N", "Al", "N", "Al", "N", "Ga", "N", "In", "N", "Al", "N", "Al", "N", "Al", "N", "Al", "N", "Al", "N", "In", "N", "Al", "N", "Al", "N", "Al", "N", "Ga", "N", "In", "N", "Ga", "N", "Ga", "N", "In", "N", "Al", "N", "Al", "N", "Al", "N", "Al", "N", "Ga", "N", "Ga", "N", "Ga", "N", "Ga", "N", "Ga", "N", "Ga", "N", "Ga", "N", "Ga", "N", "Ga", "N", "Ga", "N", "Ga", "N", "Ga", "N", "Ga", "N", "Ga", "N", "Ga", "N", "Ga", "N", "Ga", "N", "Ga", "N", "Ga", "N", "Ga", "N", "Ga", "N", "Ga", "N", "Ga", "N", "Ga", "N"], "positions_A": [[-0.001, 1.83, 1.303], [-0.033, 1.725, 3.405], [1.606, 0.916, 3.929], [1.735, 0.906, 0.62], [0.012, 1.832, 6.475], [0.121, 1.898, 8.368], [1.616, 0.931, 8.969], [1.596, 0.905, 5.886], [-1.601, 4.618, 1.269], [-1.722, 4.646, 3.203], [0.005, 3.729, 3.928], [0.043, 3.817, 0.653], [-1.612, 4.595, 6.495], [-1.574, 4.614, 8.396], [0.02, 3.689, 8.96], [-0.012, 3.684, 6.037], [3.193, 1.84, 1.308], [3.226, 1.866, 3.252], [4.768, 0.913, 3.933], [4.64, 0.861, 0.634], [3.169, 1.857, 6.409], [3.059, 1.891, 8.272], [4.747, 0.92, 9.024], [4.764, 0.91, 5.859], [1.606, 4.626, 1.285], [1.721, 4.69, 3.186], [3.179, 3.699, 3.862], [3.144, 3.655, 0.687], [1.608, 4.579, 6.459], [1.587, 4.473, 8.315], [3.174, 3.663, 9.027], [3.185, 3.686, 5.785], [0.046, 1.851, 11.629], [-0.029, 1.712, 13.726], [1.602, 0.898, 14.258], [1.749, 0.905, 10.858], [-1.58, 4.614, 11.55], [-1.719, 4.628, 13.507], [-0.006, 3.708, 14.285], [0.056, 3.813, 10.872], [3.177, 1.836, 11.653], [3.203, 1.853, 13.582], [4.758, 0.889, 14.213], [4.652, 0.859, 11.124], [1.603, 4.595, 11.623], [1.707, 4.645, 13.519], [3.175, 3.678, 14.183], [3.15, 3.645, 11.003], [-0.016, 1.788, 16.842], [-0.007, 1.807, 18.797], [1.59, 0.908, 19.43], [1.598, 0.89, 16.211], [-0.002, 1.831, 22.013], [-0.002, 1.836, 23.965], [1.585, 0.917, 24.606], [1.591, 0.912, 21.382], [-0.003, 1.844, 27.207], [-0.003, 1.848, 29.176], [1.615, 0.926, 29.763], [1.585, 0.924, 26.56], [-1.622, 4.577, 16.877], [-1.609, 4.58, 18.819], [-0.001, 3.656, 19.409], [-0.005, 3.66, 16.386], [-1.589, 4.585, 22.012], [-1.591, 4.592, 23.966], [-0.003, 3.672, 24.605], [-0.002, 3.664, 21.37], [-1.596, 4.596, 27.191], [-1.599, 4.597, 29.144], [0.005, 3.707, 29.78], [-0.003, 3.677, 26.56], [3.188, 1.828, 16.815], [3.183, 1.827, 18.777], [4.768, 0.905, 19.439], [4.755, 0.886, 16.131], [3.178, 1.827, 22.026], [3.179, 1.834, 23.976], [4.774, 0.918, 24.603], [4.767, 0.911, 21.387], [3.182, 1.848, 27.175], [3.184, 1.857, 29.116], [4.749, 0.92, 29.771], [4.776, 0.925, 26.556], [1.615, 4.585, 16.859], [1.604, 4.583, 18.807], [3.178, 3.654, 19.451], [3.181, 3.662, 16.111], [1.584, 4.584, 22.016], [1.586, 4.592, 23.968], [3.18, 3.676, 24.596], [3.178, 3.662, 21.396], [1.593, 4.597, 27.183], [1.598, 4.6, 29.129], [3.176, 3.677, 29.791], [3.181, 3.682, 26.544]]}, "run_times": ["r²SCAN+rVV10 relaxation of the 32-atom cell in our DFT code (32 atoms): 18 s on 16 vCPUs (AMD EPYC).", "HSE06 levels of the 32-atom cell in our DFT code (32 atoms): 25 s on 16 vCPUs (AMD EPYC).", "r²SCAN+rVV10 relaxation of a random cell of 256 atoms in our DFT code, 12 runs (256 atoms): 135 to 383 s each on 32 vCPUs (AMD EPYC, Intel Xeon).", "HSE06 levels of a random cell of 256 atoms in our DFT code, 12 runs (256 atoms): 12 to 18 s each on one H200."]}